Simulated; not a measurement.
{"material": "amorphous H₅₀Si₅₀ at 2.073 g/cm³", "nominal_atomic_percent": {"H": 50.0, "Si": 50.0}, "how_its_cells_were_made": "Learned potentials (NEPs) cooled 6 melts of about 152 atoms (starting temperature 1700 to 1900 K) at 3.9 to 250 K/ps, at the stated density. Of several coolings of each, the amorphous one of lowest energy was annealed by the learned potential PET-MAD. The amorphous ones were 6 from NEP89. VASP, in r²SCAN+rVV10 without spin, then relaxed each glass's atoms at 0 K. Springs hindered gas molecules from forming while it was hot. The density is an input. So fast a quench leaves far more dangling bonds than a real film has, and the composition may really crystallise or unmix.", "remarks": ["Some of these results are doubtful; see the notes after them."], "cells": 6, "density": {"method": "It's an input.", "g_per_cm3": 2.07}, "pressure": {"method": "The static pressure at that density, in r²SCAN+rVV10 by our DFT code.", "known_error": "It was within 1.5 GPa of VASP's in 19 films. It depends on the quench, and isn't a prediction of a deposited film's stress.", "gpa": 9.0}, "thermal_conductivity": {"method": "Calculated by the harmonic theory of Allen and Feldman, in r²SCAN+rVV10 without spin, by our plane-wave PAW DFT code. That relaxed each cell's atoms again at its volume, to 0.003 eV/Å, and found its force constants by perturbation theory, at 500 eV and the k-point (¼, ¼, ¼). They were interpolated to 4×4×4 wavevectors, with the long-ranged forces of the Born charges. Those forces are left out in cells 1, 4 and 5, where the filled and empty levels at that k-point, which may be a defect's, lie within 0.5 eV, and the levels there are smeared by 0.05 eV. A mode's diffusivity sums its couplings to the others by the heat flux, and we gave that sum's delta function a Gaussian's standard deviation of 1.1 to 1.2 meV, which is four spacings of the lower half of the modes. The modes have Bose–Einstein statistics, and the structure is frozen at every temperature. Anharmonicity, the long free paths of sound waves, any electrons' heat and a film's interfaces are left out.", "known_error": "It failed its check, and can read far too low. For 17 films of silicon nitride, silicon and carbon at room temperature, it gave a median 0.7 of the measured value, and 0.4 to 1.0 for eight in ten. It told them apart no better than one constant does. Hydrogenated silicon came out at a third of the measured value, and a bulk diamond-like carbon at under a tenth. Three carbon films read 0.8 to 1.5 at room temperature, and 0.4 to 0.9 at 100 K.", "numerical_tests": "In tests on ten networks' cells, more k-points moved the value at 300 K by 1% or less, and the Born charges' forces by up to 3%. Twice the atoms raised silicon's by 11%. VASP's force constants, with our own sum, agreed within about 1% in one cell.", "at_300_k_w_per_m_k": 0.586, "its_standard_error_over_the_cells": 0.006, "by_cell_at_300_k_w_per_m_k": {"1": 0.589, "2": 0.563, "3": 0.583, "4": 0.603, "5": 0.576, "6": 0.601}, "thermal_diffusivity_at_300_k_mm2_per_s": 0.295, "by_temperature_w_per_m_k": {"100 K": 0.347, "150 K": 0.439, "200 K": 0.504, "250 K": 0.551, "300 K": 0.586, "400 K": 0.63, "500 K": 0.655, "600 K": 0.67}}, "minimum_thermal_conductivity": {"method": "Cahill and Pohl's formula, for comparison, with the speeds of sound from Voigt's averages of VASP's r²SCAN+rVV10 elastic constants. For those a learned potential proposed how the ions follow a strain.", "known_error": "For 17 films, the value at 300 K was a median 0.75 of the measured one, and 0.55 to 1.5 for eight in ten. It told them apart no better than one constant does.", "longitudinal_and_transverse_speeds_km_per_s": [6.95, 3.75], "at_300_k_w_per_m_k": 1.3, "at_high_temperature_w_per_m_k": 1.6}, "thermodynamics": {"method": "Our harmonic sums over the same r²SCAN+rVV10 modes of our DFT code, at constant volume.", "known_error": "They weren't checked against measurements. They leave out anharmonicity, expansion, the glass transition and the configurational entropy.", "heat_capacity_j_per_g_k": {"100 K": 0.341, "150 K": 0.528, "200 K": 0.7, "250 K": 0.844, "300 K": 0.958, "400 K": 1.12, "500 K": 1.23, "600 K": 1.31}, "vibrational_entropy_at_300_k_j_per_k_and_mole_of_atoms": 13.2, "zero_point_energy_mev_per_atom": 139.0}, "vibrations": {"method": "Our sums over the same harmonic r²SCAN+rVV10 modes and Allen–Feldman diffusivities of our DFT code, with the cells pooled. A participation ratio is 1 where all atoms share a mode's energy equally.", "known_error": "They weren't checked against measurements. In four cells of various glasses, VASP's wavenumbers agreed within about 5 cm⁻¹ (root mean square). So small a cell describes the lowest band poorly, and overstates a localised mode's participation ratio.", "columns": ["per cent of the modes", "their mean diffusivity in mm²/s", "per cent of the conductivity at 300 K", "their mean participation ratio at Γ", "per cent of the infrared intensity at Γ, by the Born charges of cells 2, 3 and 6"], "by_wavenumber_per_cm": {"0 to 200": [20.0, 0.562, 66.0, 0.3, 1.1], "200 to 400": [13.6, 0.195, 13.7, 0.22, 1.6], "400 to 600": [25.2, 0.143, 13.9, 0.25, 15.5], "600 to 800": [16.4, 0.136, 6.1, 0.14, 32.2], "800 to 1000": [7.7, 0.029, 0.4, 0.06, 11.4], "1000 to 1200": [0.5, 0.004, 0.0, 0.02, 2.0], "1200 to 1400": [0.1, 0.018, 0.0, 0.01, 3.1], "1400 to 1600": [0.1, 0.143, 0.0, 0.01, 4.4], "1800 to 2000": [0.3, 0.0, 0.0, 0.01, 1.7], "2000 to 2200": [7.1, 0.008, 0.0, 0.02, 17.7], "2200 to 2400": [9.1, 0.008, 0.0, 0.02, 9.1]}}, "dielectric_response": {"method": "Perturbation theory in r²SCAN+rVV10 by our DFT code, on a shifted 2×2×2 mesh, with the ions' part from the harmonic modes at Γ. One soft mode can dominate that part in a cell, so these are medians over cells 2, 3 and 6.", "known_error": "These weren't checked against measurements, and defect levels in a quenched cell's gap can inflate them. In 16 cells the electronic constant was a median 7% above that of a method in VASP, and the static one 11%.", "electronic_dielectric_constant": 9.64, "static_dielectric_constant": 12.0, "mean_born_charges_e": {"H": -0.6, "Si": 0.6}}, "notes_on_the_results": {"remarks": ["The cells together hold free molecules, which a real film might lose: 1 H6Si2."]}, "run_times": ["r²SCAN+rVV10 relaxation, perturbation theory and Allen–Feldman sums in our DFT code, 3 runs (152 atoms): 1,406 to 2,276 s each on 16 vCPUs (AMD EPYC).", "r²SCAN+rVV10 relaxation, perturbation theory with a field and Allen–Feldman sums in our DFT code, 3 runs (152 atoms): 1,603 to 1,852 s each on 16 vCPUs (AMD EPYC)."]}